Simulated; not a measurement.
{"formula": "ZrSiS", "space_group": "P4/nmm", "property": "sound speeds, the Debye temperature, and rough estimates of the thermal conductivity", "method": {"name": "Christoffel's equation for sound, starting from the crystal as relaxed in RPBE", "program": "dft", "run_in": "RPBE", "by_quantity": ["Debye temperature, longitudinal speed of sound, transverse speed of sound: RPBE, from the elastic constants"], "in_general": "The elastic constants, from strained cells in the ground state's own method, give the speeds and the Debye temperature. Cahill's model gives the conductivity of a glass, and Slack's formula a rough one for the crystal, with no scattering calculated and the anharmonicity guessed from Poisson's ratio. In our test on 51 measured crystals, with r²SCAN's elastic constants, Slack's was typically off by a factor of 2.6, either way. The ground state's own program gives the stresses. Our own scripts fit the elastic constants to them, and apply the published formulas."}, "values": {"longitudinal_sound_speed_of_a_polycrystal_in_km/s": 6.86, "shear_sound_speed_of_a_polycrystal_in_km/s": 4.13, "Debye_mean_of_the_sound_speeds_in_km/s": 4.53, "highest_sound_speed_in_any_direction_in_km/s": 7.54, "lowest_sound_speed_in_any_direction_in_km/s": 3.54, "acoustic_impedance_of_a_polycrystal_in_MRayl": 32.9, "Debye_temperature_from_the_elastic_constants_in_K": 520, "least_lattice_thermal_conductivity_at_300_K_by_Cahill's_model_in_W/(m_K)": 1.05, "lattice_thermal_conductivity_at_300_K_by_Slack's_formula_in_W/(m_K)": null}, "structure": {"origin_choice": 2, "cell": {"a": 3.573, "c": 8.215}, "sites": [["Zr", "2c", 0.25, 0.25, 0.2676], ["Si", "2a", 0.75, 0.25, 0], ["S", "2c", 0.25, 0.25, 0.6234]], "relaxed_in": "RPBE", "starting_structure": "a measured one from the Crystallography Open Database"}, "notes_on_the_results": {"notes": ["Sound, from the elastic constants by the DFT code's RPBE: in a polycrystal 6.86 km/s lengthwise and 4.13 in shear, from a bulk modulus of 116 GPa, a shear modulus of 81.8 GPa and a density of 4.79 g/cm³. Its acoustic impedance is 32.9 MRayl.", "The three waves' speeds in km/s are 7.14, 4.94 and 4.10 along a; 5.71, 4.10 and 4.10 along c. Over all directions they range from 3.54 to 7.54.", "Debye temperature: 520 K, from a mean speed of 4.53 km/s, which is over the single crystal's directions and weights the slowest waves most.", "Cahill's model gives 1.05 W/(m K) at 300 K for the conductivity that its lattice would have as a glass, which is roughly the least that it could have.", "In RPBE it is a metal, whose electrons carry and scatter heat, so Slack's estimate is left out."]}, "run_times": {"this_calculation": ["RPBE relaxation in a fixed cell for the elastic constants, 4 runs (6 atoms, 3,249 k-points): from 17 s to 70 s (both of those: 5 steps) on 16 vCPUs, summing to 2.4 min."]}}